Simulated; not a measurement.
{"fragment": "AlH(CH3)2", "formula": "AlC2H7", "covered_by": "F*, 21 in the cell, or 15.0 a nm²", "face": "Al₃Ti(110)", "about": "Part of a network of reactions for the thermal atomic layer deposition of Al3Ti on itself. The slab was cut from the crystal at rev-vdW-DF2's lattice (a = 3.833, c = 8.610 Å), and is 8.1 Å thick, with its lowest 57% of atoms held and Al outermost. In rev-vdW-DF2 it had the lowest surface energy of 23 endings of 9 low-index faces that aren't polar, each in its smallest cell, at chemical potentials midway between those of the film's equilibria with its two neighbouring solids. In rev-vdW-DF2's tests of this slab with Cl, CO and an adatom, a finer k-mesh than the energies' moved an energy of adsorption by up to 0.03 eV (1.9%), a wider cell (where the site was the same) by 0.007 eV (0.5%), and more held layers by 0.07 eV (4.5%), where the percentages are of those energies' mean size.", "method": "Plane-wave PAW DFT in our DFT code. rev-vdW-DF2 made the structures and vibrations, from starts that learned potentials proposed, and r²SCAN+rVV10, optB88-vdW and RPBE are single points on those structures. optB88-vdW is close kin to rev-vdW-DF2, so their agreement shows little. RPBE has no dispersion, so it binds large fragments too weakly, to the slab and to each other. A star marks what is adsorbed. Energies are electronic, with no zero-point energy unless they say so. PET-MAD ran with D3 dispersion. The slab is Al66Ti18, with its lowest 48 atoms held, in a cell of 1.40 nm² by 27.5 Å, with a dipole correction. Its k-mesh is 2×2 shifted for structures and 3×3 shifted for energies, which are extrapolated from a Gaussian smearing of 0.2 eV. Each energy had a search for lower electronic states. rev-vdW-DF2's also tested for a magnet, and the other methods have spin only where it found one. In a bond or a structure the slab's atoms are marked (s) and the layer's (l), and z is from the slab's highest atom under the layer alone. Atoms count as bonded within 1.22 times the sum of their covalent radii plus 0.1 Å, and hollows of different stacking aren't told apart. Wavenumbers are with the slab held still, so by the reduced mass the stretch of a bond to one of its atoms is too low, by up to about half where that atom is much the lighter. The layer is held still too, so the stretch of a heavy atom's bond to one of its light atoms can be several times too low. The layer's copies are spectators, and whatever the equation names is added to them. Every structure has that same count, which stay whole on the slab but are arranged anew, and its energy is taken against the layer alone, as its own search arranged it, which needn't be the lowest way. What is added can squeeze the spectators into the rest of a small cell, which can cost more than on a wide face at this coverage. Only a metal atom that is added, bare or in a complex, may bond to spectators, and not if one of its ligands is their like. Any other bond to one counts as another species, and so as another step. Whether such a layer would form, or last at a process's temperature, isn't tested here.", "the_layer_alone_in_rev-vdW-DF2": {"copies_by_their_bonds": {"F to 2 Al": 16, "F to 1 Al and 1 Ti": 4, "F to 2 Al and 1 Ti": 1}, "it_rebuilds_the_face": "It moves atoms of the slab by up to about 1.3 Å."}, "known_errors": ["Against 9 binding energies of H, O and small molecules on Ru, Rh and Ir, derived from measurements, the mean absolute error was 0.33 eV (29% of the mean size) in rev-vdW-DF2, 0.49 (43%) in r²SCAN+rVV10, 0.33 (29%) in optB88-vdW and 0.29 (25%) in RPBE. In rev-vdW-DF2, all of them were too strong. RPBE's error is mostly that of NH₃ and two alkanes, which it binds too weakly or not at all. In rev-vdW-DF2, 7 differences between them of over 0.2 eV (0.61 on average) were 25% off, and 100% had the right sign. So rev-vdW-DF2 missed our pass mark (0.2 eV and 25%, with differences under 50% off and 85% right in sign). Trends between faces are barely tested. No measured case had a halogen, a precursor or a large ligand, or was on Mo or a compound.", "In all 26 whole reactions that were checked against tabulated enthalpies (of metal halides, carbonyls and RuO₄), all four methods put the way from the gaseous precursor to the film too far uphill, by a mean 1.6 to 1.9 eV a molecule (47% to 57% of the mean size). Their spread doesn't show this error, and how it's shared among the steps is unknown.", "That check is of clean faces. Among spectators only two values were checked, water's binding among O on Ru and CO's barrier to burning among O on Rh (with 0.44 of a layer, against the measured 0.5), and the mean absolute error was 0.18 eV (20% of the mean size) in rev-vdW-DF2, 0.33 (37%) in r²SCAN+rVV10, 0.18 (21%) in optB88-vdW and 0.27 (30%) in RPBE. These are too few for a pass.", "A lower arrangement may exist. A fragment that is no step's reactant has seldom had such a start.", "Of 161 random states and tops on covered faces, a search twice as long from another seed found one lower by over 0.1 eV for 29 (18%), by 1.12 eV at most, and only a higher one for 25. It found one for 1 of the 2 that had none.", "In 14 random cases with no spin in the narrower cells, VASP's r²SCAN+rVV10 gave the saddles' heights over their two ends within 0.008 eV of this program's on average (1.0% of their mean size), and 0.04 eV at worst."], "search": "The learned potential PET-MAD relaxed 112 starts, and then 96 changes to the lowest. The starts brought the free molecule down onto the layer or into a hole in it, or took its poses from the clean face, so a lower form may lie behind a barrier. Some were set aside, as one of the slab's atoms left its site (20 starts); it broke up (2 starts). Another learned potential relaxed the lowest again. DFT relaxed 6 of the proposed structures.", "reaction": "AlH(CH3)2(g) → AlH(CH3)2*", "its_energy_eV": {"covered": {"rev-vdW-DF2": -0.97, "r²SCAN+rVV10": -1.14, "optB88-vdW": -1.14, "RPBE": -0.16, "range": "0.98 eV, 115% of their mean size (0.17 eV without RPBE)", "signs": "agree"}, "clean": {"rev-vdW-DF2": -1.48, "r²SCAN+rVV10": -1.7, "optB88-vdW": -1.43, "RPBE": -0.81}}, "rise_from_the_clean_face_eV": {"rev-vdW-DF2": 0.51, "r²SCAN+rVV10": 0.56, "optB88-vdW": 0.29, "RPBE": 0.65, "range": "0.36 eV, 72% of their mean size (0.27 eV without RPBE)", "signs": "agree"}, "entrance": "PET-MAD pressed the molecule through the layer onto the slab and lifted it off in several ways, and DFT relaxed only the highest point of the lowest one or two, with the height of its centre held and springs that keep its bonds from stretching far, which can raise it. A point whose layer then moved by over 0.8 Å is passed over, so the easiest way in may be lower. It lay 3.6 Å from the slab, and at -0.26 eV against the free molecule in rev-vdW-DF2. So no clear barrier over the gas was seen, but the potential may hide one further in. The layer moved by up to 0.6 Å in that relaxation, so a point further in may lie higher.", "in_rev-vdW-DF2": {"bonded": "H to 1 Al; Al to a spectator's F", "bonded_on_the_clean_face": "Al to 2 Al and 1 Ti; C to 1 Al; H to 1 Al", "bonds_to_the_slab_Å": {"H10–Al(s)": [1.8]}, "own_bonds_Å": {"Al1–C2": 1.95, "Al1–C6": 1.96, "Al1–H10": 1.75}, "bader_charge_e": 0.11, "bader_charges_e": {"Al1": 2.31, "C2": -0.72, "C6": -0.71}, "work_function_eV": {"the_layer_alone": 4.83, "with_it": 4.79}, "wavenumbers_cm-1": "51 109 133 138 145 148 177 220 298 568 573 608 638 688 718 725 917 1184 1187 1401 1402 1406 1418 1485 2930 2934 2995 3001 3025 3037", "to_the_nearest_spectators_Å": ["Al1–F(l) 1.84", "H9–F(l) 2.48", "H9–F(l) 2.66"], "structure_Å": "Al1 0.00 0.00 2.29; C2 1.59 -0.05 3.42; H3 2.12 -1.01 3.36; H4 1.28 0.08 4.47; H5 2.31 0.75 3.19; C6 -1.63 -1.01 2.65; H7 -1.42 -2.06 2.92; H8 -2.13 -0.56 3.53; H9 -2.36 -1.01 1.83; H10 0.40 0.13 0.59; Al(s) 1.07 1.21 -0.69; F(l) -0.56 1.74 2.09; F(l) -3.69 -0.49 -0.21; F(l) -2.94 -3.07 0.26"}, "notes": ["AlH(CH3)2* is bound differently on the clean face (Al to 2 Al and 1 Ti; C to 1 Al; H to 1 Al), so the two faces' values are of unlike states."], "doubts": ["Some of these results are doubtful; see the notes after them."], "notes_on_the_results": {"doubts": ["AlH(CH3)2*, with the layer, moves an atom of the slab by about 1.86 Å, so it doesn't simply lie on the face as that was cut.", "In rev-vdW-DF2 2 of 6 starts of AlH(CH3)2* didn't stay as they were. The lowest of those moved an atom of the surface by 1.9 Å, 0.21 eV below the given state, which may be short-lived.", "In rev-vdW-DF2 2 of 6 starts of AlH(CH3)2* on the clean face didn't stay as they were. The lowest of those became AlH(CH3)* + CH3*, 0.03 eV below the given state, which may be short-lived."]}, "run_times": ["a search for a fragment's layers with the learned potential PET-MAD (114 atoms): 4,804 s on 16 vCPUs (AMD EPYC).", "anneals by molecular dynamics, and relaxations with a learned potential, and not DFT (105 atoms): 137 s on one shared H100.", "relaxations with a learned potential, and not DFT, 2 runs (105 to 115 atoms): 3 s each on one shared H100.", "rev-vdW-DF2 relaxation of a slab in our DFT code, 11 runs (105 to 115 atoms): 86 to 771 s each on 16 vCPUs (AMD EPYC, Intel Xeon).", "rev-vdW-DF2 single point on a slab in our DFT code, with a search for lower electronic states, 5 runs (105 to 115 atoms): 20 to 433 s each on 16 vCPUs (AMD EPYC, Intel Xeon).", "a search for a fragment's poses with the learned potential PET-MAD (94 atoms): 1,845 s on 16 vCPUs (Intel Xeon).", "a search for a fragment's poses among spectators with the learned potential PET-MAD (115 atoms): 1,660 s on 16 vCPUs (AMD EPYC).", "r²SCAN+rVV10 single point on a slab in our DFT code, with a search for lower electronic states, 3 runs (105 to 115 atoms): 124 to 343 s each on 16 vCPUs (AMD EPYC, Intel Xeon).", "optB88-vdW single point on a slab in our DFT code, with a search for lower electronic states, 3 runs (105 to 115 atoms): 43 to 58 s each on 16 vCPUs (AMD EPYC).", "RPBE single point on a slab in our DFT code, with a search for lower electronic states, 3 runs (105 to 115 atoms): 39 to 129 s each on 16 vCPUs (AMD EPYC, Intel Xeon).", "rev-vdW-DF2 force constants of an adsorbate by finite differences in our DFT code, 2 runs (115 atoms): 441 to 690 s each on 16 vCPUs (AMD EPYC, Intel Xeon).", "rev-vdW-DF2 relaxation with a molecule's height held in our DFT code, with the learned potential PET-MAD choosing the steps, 2 runs (115 atoms): 173 to 433 s each on 16 vCPUs (AMD EPYC, Intel Xeon)."]}